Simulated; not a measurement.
{"formula": "Zn3BeO4", "space_group": "Pmn2_1", "property": "point defect", "of": {"defect": "N on O's site", "site": ["O", "4b", 0.2231, 0.6817, 0.6047]}, "method": {"name": "r²SCAN supercell at one k-point, searched from several starting structures in PBEsol, relaxed in VASP, given its energies by single points in our DFT code, corrected for its size, and set against HSE06's band edges", "program": "VASP 6.6.1 for the supercells' structures, with our DFT code for their energies, our DFT code for the band edges and the permittivity, our DFT code for the search for higher spins, and pydefect 0.10.1 for the correction", "known_error": "Twenty-four acceptors' levels were 0.26 eV from measured ones on average, and mostly too deep; formation energies were 0.5 eV off for Schottky and Frenkel pairs, nearly all in halides, and a like calculation of neutral oxygen vacancies was 0.8 eV off. All those tests but the oxygen vacancies' had VASP's energies for the supercells, and not our DFT code's. For those energies the cells weren't relaxed again in our DFT code, which would usually change the energies only slightly. A capture's relaxation and emission peak are more sensitive to that."}, "notes": ["N₂ and O₂ are taken as no richer than at 1000 K and 1 bar, and all else is at 0 K.", "The remaining notes are on the crystal's structure and ground state.", "The gap of an oxide of Zn, Cd, In or tetravalent Sn in r²SCAN is often half the real one."], "caution": "The crystal's structure or ground state is in some doubt; see the notes after the results.", "structure": {"cell": {"a": 6.163, "b": 5.35, "c": 5.011}, "sites": [["Zn", "2a", 0, 0.1536, 0], ["Zn", "4b", 0.2476, 0.3283, 0.4979], ["Be", "2a", 0, 0.8273, 0.4966], ["O", "2a", 0, 0.1199, 0.6066], ["O", "2a", 0, 0.8229, 0.1689], ["O", "4b", 0.2231, 0.6817, 0.6047]], "relaxed_in": "r²SCAN", "starting_structure": "a calculated one from the Alexandria database"}, "values": {"host_band_gap_eV": 3.48, "stable_charges": null, "transition_levels": [{"charges": "+3/+1", "above_valence_band_eV": null, "below_conduction_band_eV": null}, {"charges": "+1/0", "above_valence_band_eV": null, "below_conduction_band_eV": null}, {"charges": "0/-1", "above_valence_band_eV": 1.83, "below_conduction_band_eV": 1.65}], "formation_energy_with_fermi_level_at_valence_band_top_eV": {"+3": null, "+2": null, "+1": null, "0": 2.77, "-1": 4.61}, "formation_energy_with_fermi_level_in_mid_gap_eV": 2.77, "growth_for_these_energies": {"favours_the_defect": "most", "chemical_potentials_from_elements_at_0_K_eV": {"N": -1.03, "O": -3.27}, "in_equilibrium_with": ["the phases into which the crystal would decompose, in its place", "N₂ gas at 1000 K and 1 bar", "elemental Zn", "solid ZnO from the Materials Project"]}, "unpaired_electrons": {"+3": null, "+1": null, "0": 1, "-1": 0}, "capture_of_a_carrier": {"charge_before": -1, "captures": "hole", "zero_phonon_line_eV": 1.83, "relaxation_energy_eV": null, "mean_phonon_energy_meV": null, "huang_rhys_factor": null, "classical_barrier_to_nonradiative_capture_eV": null, "emission_peak_if_radiative_eV": null, "emission_width_at_300_K_eV": null}}, "ground_state": {"method": "r²SCAN", "program": "our DFT code", "energy_above_hull_meV_per_atom": 23, "magnetic_order": "none"}, "notes_on_the_results": {"notes": ["Charges from +3 to −1 were calculated, in a supercell of 64 atoms whose images lie 9.6 Å apart. There, at one mean-value k-point, away from Γ, VASP relaxed 19 defect structures with PBEsol, and then, with r²SCAN, the best at each charge that the defect held. A relaxation stops, often at its first step in the second functional, once it is predicted to gain under 4 meV more in the first or 8 meV in the second, and that gain is counted. One that runs out of steps may have up to 50 meV left. The size correction (after Kumagai and Oba) uses a static permittivity of 8.3 to 9.0 by axis. Of three sites it is on the one that is lowest at a charge of −1, by 0.11 and 0.23 eV in PBEsol. Its other charges were started only there, and on another site its levels may differ.", "Aligned by the mean electrostatic potential, HSE06's valence-band top lies 0.93 eV below r²SCAN's, and its conduction-band bottom 0.34 eV above r²SCAN's, whose gap is 2.22 eV with the supercell's settings. Unless it is said below, a deep level stays put while those edges move, so its depth changes by that edge's shift.", "The formation energies and levels are from single points in our DFT code with r²SCAN, at the same k-point, on the structures that VASP relaxed: the perfect cell's and the defect's at charges of +3, +2, +1, 0 and −1, and also as the trapped hole distorts it. The elements' energies are our DFT code's too, as the chemical potentials are. The structures, the spins, the orbitals that decide which states count and the relaxation that follows a capture are VASP's. So are r²SCAN's own gap and band edges above.", "At a charge of −1, it has 1 Be at 1.66 Å and 3 Zn at 1.91 Å, where O had 1 Be at 1.67 Å and 3 Zn at 1.98 Å. At a charge of 0, with one unpaired electron and 53% of the atoms' spin on one N, it has 1 Be at 1.72 Å and 3 Zn at 1.95 to 1.99 Å, where O had 1 Be at 1.67 Å and 3 Zn at 1.98 Å. At a charge of +1, with two unpaired electrons and 44% of the atoms' spin on one N, it has 1 Be at 1.80 Å and 3 Zn at 1.97 to 2.02 Å, where O had 1 Be at 1.67 Å and 3 Zn at 1.98 Å. At a charge of +3, with two unpaired electrons and 78% of the atoms' spin on one N and one O, it has 1 O at 1.30 Å and 2 Zn at 2.09 to 2.11 Å, where O had 1 Be at 1.67 Å and 3 Zn at 1.98 Å (of which 1 Zn is now 2.71 Å away and 1 Be is now 2.25 Å away), and lies 0.4 Å off the site, and one O atom has moved 1.2 Å towards the defect's site.", "These energies put the crystal 23 meV per atom above its competing phases of other formulas, which is within the functional's error, so it is taken as level with them, which narrows the chemical potentials' range or fixes them.", "Where a closed shell's last filled and first empty orbitals lay close in energy and were at least partly localised, our DFT code relaxed it in r²SCAN both without spin and as a triplet. For the charge of +3, where they lay 0.16 eV apart, the triplet was then relaxed in VASP too, and there it lies 0.51 eV lower than the closed shell, and so takes its place. No state with opposed spins and no net moment was sought.", "At a charge of −1 the defect can capture a hole from the valence-band top, which frees 1.83 eV. The energy that the atoms then give to phonons is uncertain, since before they move the captured carrier may lie partly in a band, so it isn't given, and nor is what follows from it. Any error in HSE06's gap passes into these energies.", "This method gives each carrier all of its band edge's move from r²SCAN to HSE06, or none of it, though a carrier may really take a part. Carriers that several atoms near the defect share are given none, which may leave the calculated state too low at a charge of +3, +2, +1 and 0. So the energy at a charge of +3 or +1 turns on that, and isn't settled. That leaves the list of stable charges and the levels (+3/+1) and (+1/0) unsettled.", "The size correction reaches 2.0 eV, so the energy at a charge of +3 is less sure. Each charge's spin was chosen at a k-point that splits degenerate levels, and in PBEsol unless another came close there or a triplet was run as above, so a higher one may be the true one. Only the nearest neighbours are listed, so longer bonds may be left out. HSE06 often makes so wide a gap too narrow, by a few tenths of an eV or, in the widest, by over 2 eV, so levels may lie further from one edge or both than is given, and one just inside the true gap may be missed. The edges' error also passes into the formation energies of charged states, and of those with a shallow or localised carrier.", "With two or more holes, this defect may have a lower structure than the search found, since the atoms around it can then bond or move in more ways than were tried. So the values that this is likeliest to change aren't given, and the others are for the structures that were found.", "The remaining notes are on the crystal's structure and ground state.", "Learned potentials relaxed some other structures of this formula and put them higher, and DFT didn't calculate them, so one may still be lower."]}, "run_times": {"this_property": ["Our DFT code, r²SCAN single point (16 atoms, 72 k-points): 12 s on 4 vCPUs (AMD EPYC).", "Our DFT code, HSE06 single point (16 atoms, 64 k-points): 37 s on 16 vCPUs (AMD EPYC).", "Our DFT code, r²SCAN single point with band energies (16 atoms, 108 k-points, bands at 4 k-points): 17 s on 4 vCPUs (AMD EPYC).", "Our DFT code, r²SCAN DFPT Γ-point phonons, permittivity and Born charges with their ground state (16 atoms, 96 k-points, further k-points of its own for the field's response): 62 s on 16 vCPUs (AMD EPYC).", "pydefect, finite-size charge corrections, 31 runs: 2 to 4 s each on 4 vCPUs (AMD EPYC), summing to 88 s.", "Our DFT code, r²SCAN relaxation of a supercell's atoms, to compare its spins, 2 runs (64 atoms, 1 k-point): 80 s (3 steps) and 7.8 min (spin-polarised, 9 steps) on 4 vCPUs (Intel Xeon).", "Our DFT code, r²SCAN single point, 7 runs (64 atoms, 1 k-point): from 20 s (charged cell) to 2.2 min (spin-polarised, charged cell) on 4 vCPUs (Intel Xeon), summing to 6.8 min.", "Our DFT code, r²SCAN single point with band energies (16 atoms, 108 k-points, bands at 14 k-points): 33 s on 4 vCPUs (Intel Xeon).", "Its runs, timed or not, include those on the perfect crystal, and any on an element, but not those behind its hull of competing phases."]}}